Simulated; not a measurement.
{"formula": "Ba4CaZr5O15", "space_group": "P4/mmm", "property": "spin–orbit splittings at the band edges", "method": {"name": "r²SCAN with spin–orbit coupling", "program": "dft", "known_error": "In our tests on 11 semiconductors with no atom heavier than tellurium, r²SCAN's split-off energies were typically 5% under the measured ones (in Carrier and Wei, arXiv:cond-mat/0403409), while its gaps are usually too narrow, and its spin splittings have had only one test against measurement (Sakano et al., arXiv:1205.3005)."}, "notes": ["The bands, and so the gap, were made self-consistent with spin–orbit coupling, with no atom moved.", "The crystal has an inversion, which with time reversal keeps every level twofold, so no band's spins are split.", "The remaining notes are on the crystal's structure and ground state.", "The gap in r²SCAN is typically 20 to 30% too narrow, by our tests."], "caution": "Some of these results are doubtful; see the notes after them.", "values": {"r²SCAN_gap_without_the_coupling_eV": 3.7, "r²SCAN_gap_with_the_coupling_eV": 3.68, "valence_top_at": "A", "conduction_bottom_at": "Γ", "valence_spin_splitting_meV": 0, "valence_spin_splitting_coefficient_α_eV_Å": 0, "conduction_spin_splitting_meV": 0, "conduction_spin_splitting_coefficient_α_eV_Å": 0}, "structure": {"cell": {"a": 4.187, "c": 20.93}, "sites": [["Ba", "2g", 0, 0, 0.1975], ["Ba", "2g", 0, 0, 0.3993], ["Ca", "1a", 0, 0, 0], ["Zr", "1d", 0.5, 0.5, 0.5], ["Zr", "2h", 0.5, 0.5, 0.0968], ["Zr", "2h", 0.5, 0.5, 0.2986], ["O", "1c", 0.5, 0.5, 0], ["O", "2e", 0, 0.5, 0.5], ["O", "2h", 0.5, 0.5, 0.1981], ["O", "2h", 0.5, 0.5, 0.3993], ["O", "4i", 0, 0.5, 0.0946], ["O", "4i", 0, 0.5, 0.2984]], "relaxed_in": "r²SCAN", "starting_structure": "a calculated one from the Materials Project"}, "ground_state": {"method": "r²SCAN", "program": "dft", "energy_above_hull_meV_per_atom": 40, "magnetic_order": "none"}, "notes_on_the_results": {"notes": ["Without the coupling, the conduction edge at Γ has three levels within 8.5 meV. With it, the second pair of levels there lies 5.1 meV higher than the first, and the third 82 meV higher. The closest fit to one threefold level has a split-off energy of 80 meV, with the reverse of the coupling's sign in p orbitals. That doesn't count as a value, since without the coupling another level lies only 106 meV beyond them, and may be among those pairs.", "Without the coupling, the valence edge isn't a threefold level that lies clear of the other bands, so it gets no split-off energy.", "The remaining notes are on the crystal's structure and ground state.", "Another structure of this formula, one from the Materials Project in space group I-42m, lies 11 meV per atom below the crystal."]}, "run_times": {"this_property": ["r²SCAN+SOC single point with band energies (25 atoms, 32 k-points, with a search for the band edges over many further k-points): 21 s on 16 vCPUs (AMD EPYC)."]}}